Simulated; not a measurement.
{"formula": "NaTlGa2Te4", "space_group": "I422", "property": "relaxed structure and formation energy", "method": {"name": "r²SCAN+rVV10", "program": "our DFT code"}, "notes": ["A learned potential took the relaxation's first steps, and DFT finished it. No distortion of lower symmetry was looked for, except any that an order of spins or orbitals brings, so the crystal may be unstable against one.", "The values with spin–orbit coupling rest on a further run, with no atom moved. All the others leave it out. In our tests on six compounds, our DFT code and VASP differed by 0.01 eV per atom on average in the coupling's effect on the formation energy.", "The hull is built from a list of measured and predicted phases of these elements, in the same method. Most of those were relaxed by a learned potential and then loosely by DFT, which in a few left the potential's cell as it was.", "Without spin–orbit coupling, which lowers free atoms of Tl, Pb, Bi and Po, the cohesive energy is too high.", "The formation energy is relative to bcc Na, hcp Tl, α-Ga and trigonal Te.", "Our list of phases has no other structure of this formula, so none was compared.", "The gap in r²SCAN+rVV10 is typically 20 to 30% too narrow, by our tests.", "With spin–orbit coupling a gap in r²SCAN+rVV10 is usually too narrow, so it needn't be nearer the real one than the gap without."], "structure": {"cell": {"a": 8.304, "c": 6.831}, "sites": [["Na", "2a", 0, 0, 0], ["Tl", "2b", 0, 0, 0.5], ["Ga", "4c", 0, 0.5, 0], ["Te", "8j", 0.3276, 0.8276, 0.25]], "relaxed_in": "r²SCAN+rVV10", "before_relaxation": {"source": "a calculated one from the Open Quantum Materials Database", "space_group": "I422", "cell": {"a": 8.463, "c": 6.919}, "sites": [["Na", "2a", 0, 0, 0], ["Tl", "2b", 0, 0, 0.5], ["Ga", "4c", 0, 0.5, 0], ["Te", "8j", 0.3287, 0.8287, 0.25]]}}, "values": {"formation_energy_eV_per_atom": -0.575, "energy_above_hull_meV_per_atom": 0, "cohesive_energy_eV_per_atom": 3.02, "band_gap_eV": 1.21, "gap_is_direct": false, "least_direct_gap_eV": 1.38, "density_g_per_cm3": 6.18, "volume_Å3_per_atom": 29.44, "magnetic_order": "none", "formation_energy_with_spin_orbit_eV_per_atom": -0.554, "band_gap_with_spin_orbit_eV": 1.04, "least_direct_gap_with_spin_orbit_eV": 1.11, "dimensions_of_bonding": 3, "is_polar": false, "nearest_neighbours_Å": {"Ga–Te": 2.65, "Na–Tl": 3.42}, "neighbours": {"Na": "2 Tl at 3.42 Å and 8 Te at 3.52 Å", "Tl": "2 Na at 3.42 Å and 8 Te at 3.52 Å", "Ga": "4 Te at 2.65 Å [GaTe₄ tetrahedron, angles 100 to 115°]", "Te": "2 Ga at 2.65 Å (80° apart), 2 Na at 3.52 Å and 2 Tl at 3.52 Å"}, "shortest_distances_of_other_pairs_Å": {"Ga–Ga": 3.42}, "lowest_mixture_of_other_formulas": [{"formula": "NaGaTe2", "space_group": "I4/mcm", "share_of_atoms": 0.5, "formation_energy_eV_per_atom": -0.706, "structure_is_from": "the Materials Project"}, {"formula": "TlGaTe2", "space_group": "I4/mcm", "share_of_atoms": 0.5, "formation_energy_eV_per_atom": -0.443, "structure_is_from": "the Materials Project"}], "energy_above_that_mixture_meV_per_atom": -1}, "notes_on_the_results": {"notes": ["Through its 8 Te, Na shares faces with 2 Tl, edges with 4 Tl and 4 Ga, and corners with 8 Na and 8 Ga. Through its 8 Te, Tl shares faces with 2 Na, edges with 4 Na and 4 Ga, and corners with 8 Tl and 8 Ga. Through its 4 Te, Ga shares edges with 2 Na, 2 Tl and 2 Ga, and corners with 4 Na and 4 Tl.", "No moments survive from a start with parallel spins.", "The band gap is indirect, from a point near k = (0.28, 0.28, 0) to a point near k = (0.5, 0.5, 0.26). The least direct gap lies at a point near k = (0.5, 0.5, 0.26). Here k is in the reciprocal axes of the conventional cell."], "on_the_method": {"known_error": "On compounds with a large volume per atom in our tests, it missed measured formation enthalpies by 0.06 eV per atom and volumes by 1.7% on average. Its competing phases and elements may have used any of our builds. Put on one zero, their energies agreed within 0.13 meV per atom in nine of ten, but about one magnetic run in fifty ended in another state."}}, "run_times": {"relaxation_and_ground_state": ["The learned potential PET-MAD, first guess at the structure, which DFT may not use (8 atoms): 13 s on 4 vCPUs (Intel Xeon).", "Our DFT code, r²SCAN+rVV10 single point, 2 runs (8 atoms): 7 s (3×3×3 k-mesh) and 21 s (45 k-points, spin-polarised) on 4 vCPUs (Intel Xeon).", "Our DFT code, r²SCAN+rVV10 relaxation (8 atoms, 45 k-points, 6 steps): 24 s on 4 vCPUs (Intel Xeon).", "Our DFT code, r²SCAN+rVV10 relaxation (8 atoms, 192 k-points, 5 steps): 15 s on 16 vCPUs (Intel Xeon).", "Our DFT code, r²SCAN+rVV10 single point with band energies, 3 runs (8 atoms, 45 k-points): from 13 s (bands at 10 k-points) to 30 s (bands at 36 k-points) on 4 vCPUs (Intel Xeon), summing to 67 s.", "Our DFT code, r²SCAN+rVV10+SOC single point with band energies, 2 runs (8 atoms, 3×3×3 k-mesh): 8 s (with a search for the band edges over many further k-points) and 9 s (bands at 11 k-points) on 16 vCPUs (Intel Xeon).", "Together these used 17 vCPU-minutes."]}}